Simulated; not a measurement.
{"property": "core-level binding energies and their shifts (XPS)", "surface": "bare Co(0001)", "species": "What this step leaves on the surface.", "step": "Dissociative adsorption, on bare Co(0001): aniline dissociates at a bond to H", "equation": "aniline → NHPh* + H*", "notation": "A star marks what is bound to the surface.", "molecules": ["aniline"], "structure_from": "r²SCAN+rVV10 in our DFT code relaxed it, after a search with a learned potential. In that functional the step's energy is -2.29 eV, where a negative one is downhill. That doesn't show that the step occurs, and the product may have lower forms.", "series": ["Core levels after a step on several surfaces: aniline dissociates at a bond to H, changing the surface", "Core levels after a step on bare Co(0001): HY dissociates at a bond to H, changing the molecule HY"], "slab": "The slab was cut from the bulk crystal, with 4 atomic layers. The lowest 2 are held at the bulk's places. Here its cell has 64 Co, N, 6 C and 7 H in all, on 0.84 nm², which makes 1.19 of the added species per nm².", "definition": "A binding energy is the energy that takes one electron out of that atom's core shell, with the other electrons relaxed and the nuclei held, as in the main line of an X-ray photoelectron spectrum (XPS). It counts from the Fermi level. For a shift from a gas, the clean face's work function is added. A shift is this line less the other, so that a positive one is a higher binding energy. Its initial-state part is the change in the depth of the shell's Kohn–Sham level without a hole, and its final-state part is the rest, which is negative where the hole is better screened. Satellites, multiplets and vibrations are left out.", "method": "Plane-wave PAW DFT in VASP 6.6.1, in r²SCAN, RPBE and PBEsol, all on that one structure, with a cutoff of 450 eV, real-space projectors, Gaussian smearing of 0.15 eV, a shifted 3×3 mesh, and the Coulomb kernel cut off across the vacuum. The PAW files are Co, N_GW, C and H. Each energy is the difference of two self-consistent total energies, with and without the hole (ΔSCF). The hole is spherical and has no spin, and the rest of the core is frozen. The runs are spin-polarised, with a free moment. The electron goes to the Fermi level. Our own classical correction, for a charge and its mirror image with the calculated dipole, takes out the repulsion of the hole's periodic images. Charges are Bader's, from critic2, and count the hole's own. They're only a rough guide to a shift, since a hole makes its atom's basin swell, and the border between two atoms of one element moves easily. So a species' gain of Bader electrons overstates what the hole draws from the slab, most of all where its atom is bonded to the surface. A bond here is a distance within about 0.4 Å of the sum of two covalent radii.", "scale": "The calculation gives only differences, so each functional is made to match one measured line of each element, which no shift depends on: N 1s at 405.52 eV in NH3 gas (as given by Jana and Herbert, 2023); C 1s at 290.84 eV in CH4 gas (as given by Wang and Chong, 2025); Co 2p3/2 at 778.06 eV from the Fermi level in CoTe₂ (as given by Shelke et al., 2025).", "known_errors": "Our lab check was on faces of metals, clean and with atoms or small molecules. r²SCAN missed 19 measured shifts of the substrate's own top atoms by 0.07 eV on average, or 20% of their mean size (RPBE by 0.06 eV and PBEsol by 0.06 eV), and by 0.1 at most, and had the right sign in 15 of the 15 of 0.2 eV or more. It missed 34 binding energies by 0.20 eV on average, or 0.05% (RPBE by 0.26 eV and PBEsol by 0.27 eV), and by 0.7 at most. In a change of those from one species or surface to another it missed by 0.29 eV, or 23% of the changes' mean size. That met our own marks. It had no case like this one, with such a species on this sort of substrate, so these values' errors may be larger. The scale of Co is set in a metallic crystal, and carries over to other materials less well. On such scales r²SCAN's binding energies of gases were off from measurements by -0.1 to +0.1 eV for Sn, -1.2 to -0.3 eV for Ti, -1.1 to -0.3 eV for Cr, +0.3 to +0.4 eV for Fe and +0.2 to +0.9 eV for Co (at most 0.3%), and no other element was tested. A distance between such a line and another element's has that error too, and shifts between like compounds should be surer. On the molecules by which we chose the PAW files, r²SCAN's shifts differed on average from those of all-electron PySCF, whose whole core relaxes, by 0.04 eV for N (1%; 8 molecules; 0.02 eV in the final-state part alone), 0.05 eV for C (1%; 10 molecules; 0.03 eV in the final-state part alone) and 0.04 eV for Co (5%; 2 molecules; 0.17 eV in the final-state part alone). In tests on Al, Cu or Ru, a line moved by 0.02 eV on average and 0.07 at most with the holes twice as far apart, at the same coverage (6 holes, in PBEsol); by 0.01 eV on average and 0.02 at most with a finer k-mesh (6 holes, in PBEsol); by 0.04 eV on average and 0.14 at most with a cutoff of 600 eV and exact projectors (6 holes, in r²SCAN). At the top of a tall species the holes' distance moved one by 0.11 eV. No thicker slab of a metal was tested. No shift of a surface species from a free molecule was checked against measurements, and such a one also has the error of the face's vacuum level. The lines are for this coverage, and include the field of the species in the other cells. In three PBEsol tests outside metals, a quarter of the coverage moved a line by 0.14 to 0.37 eV, or 14 to 27% of the species' change to the vacuum level. A line also depends on its structure: bonds 0.02 Å shorter moved one molecule's Hf 4f by 0.22 eV.", "not_calculated": "The lines of 1 further sort of atom in or beside the species.", "substrate": {"about": "Its own lines are of a hole in a supercell of 36 atoms of the bulk crystal, at the slab's calculated lattice. The scales' crystals have lattices of their own, so even a pure metal's line can differ a little from the one that sets its scale.", "binding_energy_eV": {"Co 2p3/2": {"r²SCAN": 778.42, "RPBE": 778.29, "PBEsol": 778.35}}, "clean_face's_work_function_eV": {"r²SCAN": 5.01, "RPBE": 4.78, "PBEsol": 5.1}, "work_function_with_the_species_in_r²SCAN_eV": 3.71}, "lines": [{"line": "N 1s", "atom": "N1", "which_is": "N in C6H6N, bonded to H and C, and to 2 Co of the surface", "atoms_like_it_with_itself": 1, "bond_lengths_ang": {"H": [1.02], "C": [1.39], "surface Co": [2.01, 2.23]}, "height_over_the_clean_face's_outermost_heavy_atom_ang": 1.7, "binding_energy_eV": {"r²SCAN": 398.22, "RPBE": 398.17, "PBEsol": 398.28}, "shifts": [{"from": "free aniline's N bonded to 2 H and C", "eV": {"r²SCAN": -2.05, "RPBE": -2.25, "PBEsol": -1.93}, "initial-state_part_in_r²SCAN_eV": 1.62, "final-state_part_in_r²SCAN_eV": -3.67}], "in_r²SCAN": {"bader_charge_without_and_with_the_hole_e": [-1.24, -1.23], "species'_gain_of_bader_electrons_with_the_hole": 0.71, "correction_for_the_hole's_images_already_included_eV": 0.0}}, {"line": "C 1s", "atom": "C2", "which_is": "C in C6H6N, bonded to H and 2 C, and to 2 Co of the surface", "atoms_like_it_with_itself": 1, "bond_lengths_ang": {"H": [1.1], "C": [1.43, 1.44], "surface Co": [2.3, 2.36]}, "height_over_the_clean_face's_outermost_heavy_atom_ang": 1.9, "binding_energy_eV": {"r²SCAN": 284.7, "RPBE": 284.65, "PBEsol": 284.73}, "shifts": [{"from": "free aniline's C bonded to H and 2 C (the mean of 2 such atoms, at 289.86 eV in r²SCAN)", "eV": {"r²SCAN": -0.15, "RPBE": -0.35, "PBEsol": -0.13}, "initial-state_part_in_r²SCAN_eV": 2.66, "final-state_part_in_r²SCAN_eV": -2.81}], "in_r²SCAN": {"bader_charge_without_and_with_the_hole_e": [-0.18, -1.24], "species'_gain_of_bader_electrons_with_the_hole": 0.81, "correction_for_the_hole's_images_already_included_eV": 0.0}}, {"line": "C 1s", "atom": "C3", "which_is": "C in C6H6N, bonded to N and 2 C, and to Co of the surface", "atoms_like_it_with_itself": 1, "bond_lengths_ang": {"N": [1.39], "C": [1.44, 1.44], "surface Co": [1.98]}, "height_over_the_clean_face's_outermost_heavy_atom_ang": 2.0, "binding_energy_eV": {"r²SCAN": 285.34, "RPBE": 285.28, "PBEsol": 285.38}, "shifts": [{"from": "free aniline's C bonded to N and 2 C", "eV": {"r²SCAN": -0.98, "RPBE": -1.13, "PBEsol": -0.91}, "initial-state_part_in_r²SCAN_eV": 2.04, "final-state_part_in_r²SCAN_eV": -3.02}], "in_r²SCAN": {"bader_charge_without_and_with_the_hole_e": [0.35, -0.85], "species'_gain_of_bader_electrons_with_the_hole": 0.89, "correction_for_the_hole's_images_already_included_eV": 0.0}}, {"line": "C 1s", "atom": "C4", "which_is": "C in C6H6N, bonded to H and 2 C, and to Co of the surface", "atoms_like_it_with_itself": 2, "bond_lengths_ang": {"H": [1.08], "C": [1.43, 1.43], "surface Co": [2.07]}, "height_over_the_clean_face's_outermost_heavy_atom_ang": 2.2, "binding_energy_eV": {"r²SCAN": 284.3, "RPBE": 284.34, "PBEsol": 284.4}, "shifts": [{"from": "free aniline's C bonded to H and 2 C (the mean of 2 such atoms, at 290.08 eV in r²SCAN)", "eV": {"r²SCAN": -0.76, "RPBE": -0.84, "PBEsol": -0.63}, "initial-state_part_in_r²SCAN_eV": 2.17, "final-state_part_in_r²SCAN_eV": -2.93}], "in_r²SCAN": {"bader_charge_without_and_with_the_hole_e": [-0.1, -1.28], "species'_gain_of_bader_electrons_with_the_hole": 0.88, "correction_for_the_hole's_images_already_included_eV": -0.01}}, {"line": "C 1s", "atom": "C5", "which_is": "C in C6H6N, bonded to H and 2 C", "atoms_like_it_with_itself": 2, "bond_lengths_ang": {"H": [1.09], "C": [1.43, 1.43]}, "height_over_the_clean_face's_outermost_heavy_atom_ang": 2.1, "binding_energy_eV": {"r²SCAN": 284.67, "RPBE": 284.6, "PBEsol": 284.67}, "shifts": [{"from": "free aniline's C bonded to H and 2 C (the one at 289.69 eV in r²SCAN, 1.39 and 1.39 Å from its heavy neighbours)", "eV": {"r²SCAN": -0.01, "RPBE": -0.22, "PBEsol": 0.0}, "initial-state_part_in_r²SCAN_eV": 2.8, "final-state_part_in_r²SCAN_eV": -2.81}], "in_r²SCAN": {"bader_charge_without_and_with_the_hole_e": [-0.16, -1.24], "species'_gain_of_bader_electrons_with_the_hole": 0.8, "correction_for_the_hole's_images_already_included_eV": -0.01}}, {"line": "Co 2p3/2", "atom": "Co6", "which_is": "surface Co bonded to 9 Co, and to 2 C of the species", "atoms_like_it_with_itself": 1, "bond_lengths_ang": {"Co": "2.43 to 2.58", "species C": [2.03, 2.3]}, "height_over_the_clean_face's_outermost_heavy_atom_ang": 0.1, "doubt": "The atom has a moment, so its measured line is split by the hole's spin, and this is only about the mean of those parts.", "binding_energy_eV": {"r²SCAN": 778.37, "RPBE": 778.2, "PBEsol": 778.24}, "shifts": [{"from": "the substrate's own line", "eV": {"r²SCAN": -0.04, "RPBE": -0.1, "PBEsol": -0.11}, "initial-state_part_in_r²SCAN_eV": -0.1, "final-state_part_in_r²SCAN_eV": 0.06}], "in_r²SCAN": {"bader_charge_without_and_with_the_hole_e": [0.13, 0.01], "moment_without_and_with_the_hole_muB": [1.62, 0.35], "correction_for_the_hole's_images_already_included_eV": 0.0}}, {"line": "Co 2p3/2", "atom": "Co7", "which_is": "surface Co bonded to H and 9 Co", "atoms_like_it_with_itself": 3, "bond_lengths_ang": {"H": [1.74], "Co": "2.39 to 2.50"}, "height_over_the_clean_face's_outermost_heavy_atom_ang": 0.0, "doubt": "The atom has a moment, so its measured line is split by the hole's spin, and this is only about the mean of those parts.", "binding_energy_eV": {"r²SCAN": 778.35, "RPBE": 778.17, "PBEsol": 778.21}, "shifts": [{"from": "the substrate's own line", "eV": {"r²SCAN": -0.06, "RPBE": -0.12, "PBEsol": -0.14}, "initial-state_part_in_r²SCAN_eV": -0.07, "final-state_part_in_r²SCAN_eV": 0.01}], "in_r²SCAN": {"bader_charge_without_and_with_the_hole_e": [0.07, -0.05], "moment_without_and_with_the_hole_muB": [1.8, 0.47], "range_of_the_like_atoms'_initial-state_shifts_from_this_one_eV": [-0.08, 0.0], "correction_for_the_hole's_images_already_included_eV": 0.0}}, {"line": "Co 2p3/2", "atom": "Co8", "which_is": "surface Co bonded to 9 Co, and to C and N of the species", "atoms_like_it_with_itself": 1, "bond_lengths_ang": {"Co": "2.39 to 2.55", "species C": [1.98], "species N": [2.23]}, "height_over_the_clean_face's_outermost_heavy_atom_ang": 0.0, "doubt": "The atom has a moment, so its measured line is split by the hole's spin, and this is only about the mean of those parts.", "binding_energy_eV": {"r²SCAN": 778.35, "RPBE": 778.13, "PBEsol": 778.17}, "shifts": [{"from": "the substrate's own line", "eV": {"r²SCAN": -0.07, "RPBE": -0.17, "PBEsol": -0.18}, "initial-state_part_in_r²SCAN_eV": -0.01, "final-state_part_in_r²SCAN_eV": -0.06}], "in_r²SCAN": {"bader_charge_without_and_with_the_hole_e": [0.2, 0.06], "moment_without_and_with_the_hole_muB": [1.74, 0.36], "correction_for_the_hole's_images_already_included_eV": 0.0}}, {"line": "Co 2p3/2", "atom": "Co9", "which_is": "surface Co bonded to 9 Co, and to N of the species", "atoms_like_it_with_itself": 1, "bond_lengths_ang": {"Co": "2.43 to 2.52", "species N": [2.01]}, "height_over_the_clean_face's_outermost_heavy_atom_ang": 0.2, "doubt": "The atom has a moment, so its measured line is split by the hole's spin, and this is only about the mean of those parts.", "binding_energy_eV": {"r²SCAN": 778.43, "RPBE": 778.21, "PBEsol": 778.26}, "shifts": [{"from": "the substrate's own line", "eV": {"r²SCAN": 0.02, "RPBE": -0.08, "PBEsol": -0.09}, "initial-state_part_in_r²SCAN_eV": -0.02, "final-state_part_in_r²SCAN_eV": 0.04}], "in_r²SCAN": {"bader_charge_without_and_with_the_hole_e": [0.19, 0.06], "moment_without_and_with_the_hole_muB": [1.89, 0.55], "correction_for_the_hole's_images_already_included_eV": 0.0}}], "agreement_of_the_functionals": {"shifts_whose_sign_they_agree_on": 4, "shifts_whose_sign_they_disagree_on": 0, "other_shifts_within_0.1_eV_of_zero_in_one_or_more": 5, "their_mean_span": "0.17 eV, or 37% of the shifts' mean size"}, "clean_face's_top_atoms'_binding_energies_in_r²SCAN_eV": ["Co bonded to 9 Co, 0.0 Å deep: 778.28", "Co bonded to 12 Co, 1.9 Å deep: 778.47"], "structure": {"about": "In Å, with z along the outward normal. The atoms with lines are numbered, and the rest of the species and the slab's nearest atoms follow.", "cell_ang": [[9.853, 0.0, 0.0], [-4.927, 8.533, 0.0], [0.0, 0.0, 19.0]], "atoms": ["N1 0.00 0.00 0.00", "C2 -1.32 -2.04 0.18", "C3 -1.23 -0.60 0.25", "C4 -3.72 -0.49 0.49", "C5 -3.77 -1.92 0.37", "Co6 -2.57 -2.69 -1.63", "Co7 1.11 3.76 -1.75", "Co8 -1.34 -0.45 -1.72", "Co9 1.14 -0.49 -1.59", "C -2.57 -2.70 0.39", "C -2.46 0.17 0.32", "H 0.05 0.94 0.41", "H -0.39 -2.58 0.40", "H -2.59 -3.71 0.77", "H -4.71 -2.41 0.64", "H -4.57 0.05 0.87", "H -2.39 1.23 0.56", "H -0.11 3.11 -0.69", "Co -3.85 -0.46 -1.58", "Co -0.10 -2.68 -1.73", "Co -0.11 1.70 -1.73", "Co -2.61 1.68 -1.74", "Co -0.10 0.22 -3.65", "Co 1.12 2.36 -3.69", "Co -2.59 0.21 -3.65", "Co -0.12 4.50 -3.67", "Co 2.34 4.52 -3.67", "Co -5.06 -2.61 -1.73", "Co -1.36 -1.90 -3.64", "Co 3.56 -0.48 -1.78", "Co -1.35 -4.79 -1.80", "Co -1.35 3.79 -1.73", "Co 2.38 1.65 -1.78", "Co -3.79 -1.89 -3.62", "Co 2.35 -2.63 -1.78", "Co 1.11 -1.89 -3.64", "Co 2.33 0.21 -3.67", "Co -0.13 -6.87 -1.78", "Co -1.35 2.35 -3.67", "Co -3.79 3.78 -1.77", "Co -1.35 -6.18 -3.71"]}, "run_times": ["the ground state of a slab in VASP, in PBEsol and then RPBE and then r²SCAN (78 atoms): 7,233 s on 16 vCPUs (AMD EPYC).", "a core hole of a slab in VASP, in PBEsol and then RPBE and then r²SCAN, 9 runs (78 atoms): 3,955 to 6,418 s each on 16 vCPUs (AMD EPYC, Intel Xeon)."]}